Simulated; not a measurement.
{"material": "amorphous Si₂₃As₁₀Te₆₇", "family": "selector and phase-change alloys", "design": {"base": "Te", "second": "Si", "second_percent": 23, "third": "As", "third_percent": 10, "fourth": null, "fourth_percent": 0}, "nominal_atomic_percent": {"As": 10.0, "Si": 23.0, "Te": 67.0}, "method": "One cell of this glass, which learned potentials quenched from the melt and DFT then relaxed. One cell's values scatter about the glass's. The melts were cooled under a load, which was chosen to bring six trial glasses near their measured densities. So fast a quench leaves more disorder than a real glass has, and the composition may really crystallise or unmix. VASP then calculated the cells in r²SCAN+rVV10 at one k-point, without spin. A cell counts as relaxed if no force is over 0.15 eV/Å. A learned potential proposes how the ions follow a strain or a field, and directions in which it slides are pinned. That can leave one cell's modulus a fifth too high. The moduli are Voigt's averages, an upper bound. Neighbours are counted within 0.4 Å of the sum of their covalent radii but not across four-membered rings, and their means are over the atoms. The mean bond length averages each kind of bond's median. The formation energy is from the elements' crystals and molecules, whose runs had their own cutoff and k-meshes, with no correction. The electrons' responses are plain r²SCAN's. The spectrum is of independent electrons on a finer mesh, with the empty bands raised by HSE06's shift. Tauc's line is fitted where α is 100,000 to 400,000 per cm. The index is at 1550 nm, from that spectrum alone. The index leaves out the defects' absorption, below the Tauc gap or under 0.25 eV in r²SCAN. A nearly gapless cell's index can be a fifth from the others'.", "check_against_measurements": {"summary": "Against measurements on chalcogenide films and glasses, this method's mean error, and its root-mean-square error in a change, were: density 3% low and 4% (32 cases, and 1 with no value); Young's modulus 14% low and 20% (32 cases); index 7% high and 11% (18 cases); dielectric constant κ 4% high and 24% (8 cases, and 2 with no value); Tauc gap 22% low and 29% (27 cases). Over amorphous materials of all sorts, they were 1% high and 2% for 50 bond lengths, and 1% high and 13% for 53 coordination numbers. Between like materials the Tauc gap did no better than predicting no change. There were too few cases to judge dielectric constant κ. No formation energy or thermal conductivity was compared.", "properties": {"density": {"bar": "met", "least_change_taken_as_resolved": "10%"}, "Young's modulus": {"bar": "missed, with an error in a change of 20%, against a bar of 13% and 44% for predicting no change", "least_change_taken_as_resolved": "22%"}, "refractive index": {"bar": "missed, with an error in a change of 11%, against a bar of 3.5% and 22% for predicting no change", "least_change_taken_as_resolved": "13%"}, "mean bond length": {"bar": "missed, with an error in a change of 2.7% among films, against a bar of 2% and 22% for predicting no change", "least_change_taken_as_resolved": "4%"}, "mean coordination number": {"bar": "missed, with an error in a change of 13% (15% among films), against a bar of 10% and 69% for predicting no change", "least_change_taken_as_resolved": "17%"}}, "failed": {"Tauc gap, between like materials": "an error in a change of 29%, against a bar of 9% and 24% for predicting no change"}}, "atoms_in_the_cell": {"As": 10, "Si": 23, "Te": 67}, "density_g_per_cm3": 4.714, "youngs_modulus_gpa": 18.653, "mean_coordination": 2.66, "mean_bond_length_angstrom": 2.601, "formation_energy_ev_per_atom": 0.044, "refractive_index": 3.438, "tauc_gap_ev": 0.895, "bulk_modulus_gpa": 14.738, "shear_modulus_gpa": 7.235, "hse06_gap_between_levels_at_gamma_ev": 0.315, "failures": ["It gave no response to a field. Its gap in r²SCAN is under 0.25 eV, which is too narrow for a finite field."], "structure_from_the_learned_potential": {"cubic_cell_side_angstrom": 15.112, "positions_angstrom": {"As": [[6.879, 12.618, 1.943], [13.196, 5.774, 2.401], [7.879, 10.521, 1.09], [9.738, 2.338, 0.837], [11.167, 2.376, 8.13], [15.09, 11.076, 5.417], [3.894, 3.482, 2.395], [4.78, 8.274, 2.022], [13.144, 3.609, 9.046], [13.379, 14.007, 11.056]], "Si": [[1.86, 2.79, 11.407], [12.92, 4.327, 0.508], [7.048, 8.861, 2.584], [14.421, 7.402, 14.093], [10.369, 9.825, 7.507], [11.065, 8.936, 13.509], [12.995, 11.044, 6.551], [14.389, 1.026, 11.443], [10.405, 5.88, 7.903], [7.791, 0.088, 11.742], [7.186, 5.114, 2.097], [0.383, 14.751, 3.079], [11.425, 0.076, 11.757], [4.921, 8.549, 10.248], [2.62, 10.685, 8.312], [0.187, 13.075, 6.686], [8.02, 9.506, 12.595], [3.975, 5.1, 10.786], [5.975, 11.622, 3.918], [4.747, 2.021, 5.416], [5.324, 5.036, 3.503], [13.549, 7.785, 1.145], [11.712, 3.251, 5.977]], "Te": [[5.237, 6.868, 12.084], [1.94, 10.53, 14.518], [13.065, 1.843, 0.88], [12.831, 13.541, 6.98], [9.115, 3.843, 8.751], [13.634, 12.957, 13.468], [3.919, 0.49, 0.261], [8.756, 7.046, 2.311], [8.145, 2.584, 12.065], [7.95, 14.056, 14.008], [6.204, 9.961, 14.294], [9.239, 7.299, 12.82], [4.9, 13.583, 13.788], [1.392, 14.882, 5.414], [1.775, 7.851, 13.827], [0.651, 5.869, 3.271], [13.289, 8.776, 12.343], [0.819, 1.484, 9.49], [6.769, 10.255, 10.525], [14.704, 6.224, 6.091], [2.596, 3.171, 4.679], [9.261, 13.646, 2.35], [4.95, 7.695, 7.858], [1.375, 9.254, 6.619], [9.397, 13.021, 5.202], [2.459, 5.059, 0.943], [4.348, 2.801, 11.729], [12.503, 6.101, 9.271], [1.881, 13.658, 1.277], [14.385, 4.927, 13.665], [2.587, 9.486, 10.549], [11.341, 1.367, 4.364], [5.025, 13.219, 5.606], [9.999, 11.068, 12.708], [4.142, 7.096, 4.284], [3.938, 10.665, 2.675], [6.406, 3.956, 5.54], [9.09, 0.561, 5.959], [4.209, 1.154, 7.706], [5.604, 14.414, 10.858], [8.309, 3.017, 2.952], [1.473, 12.872, 8.841], [0.116, 8.987, 2.605], [10.858, 14.682, 14.143], [14.672, 11.6, 1.366], [11.491, 9.218, 0.896], [8.9, 7.869, 8.159], [12.278, 2.495, 11.721], [1.442, 5.263, 10.922], [10.489, 4.663, 14.979], [10.659, 5.442, 5.432], [8.881, 11.76, 7.909], [12.603, 9.835, 8.718], [5.506, 0.317, 3.766], [13.309, 13.488, 3.002], [9.608, 14.417, 10.198], [14.24, 3.544, 6.336], [0.847, 1.506, 13.338], [1.004, 12.02, 12.418], [7.32, 9.762, 4.901], [7.316, 2.124, 14.735], [11.236, 9.946, 5.098], [6.428, 4.819, 14.838], [5.012, 10.944, 7.665], [6.833, 0.603, 8.417], [0.178, 2.112, 2.595], [4.884, 4.919, 8.481]]}}, "structure_relaxed_by_dft": {"cubic_cell_side_angstrom": 15.188, "positions_angstrom": {"As": [[7.049, 12.73, 1.994], [13.167, 5.847, 2.41], [7.957, 10.622, 1.065], [9.722, 2.45, 0.866], [11.062, 2.308, 8.157], [0.231, 11.219, 5.23], [3.929, 3.543, 2.406], [4.827, 8.348, 2.008], [13.14, 3.465, 9.016], [13.279, 13.965, 11.206]], "Si": [[1.757, 2.751, 11.402], [12.963, 4.371, 0.534], [7.092, 8.968, 2.555], [14.44, 7.428, 14.151], [10.807, 9.719, 7.486], [11.123, 9.061, 13.574], [13.299, 11.059, 6.327], [14.363, 0.89, 11.496], [10.392, 5.815, 7.905], [7.647, 0.156, 12.002], [7.203, 5.261, 2.183], [0.4, 14.844, 3.018], [11.357, 0.031, 11.929], [5.017, 8.629, 10.273], [2.775, 10.795, 8.243], [0.329, 13.171, 6.6], [8.035, 9.614, 12.663], [3.833, 5.203, 10.837], [6.021, 11.709, 3.881], [4.765, 2.099, 5.494], [5.334, 5.107, 3.567], [13.581, 7.831, 1.133], [11.584, 3.156, 5.969]], "Te": [[5.13, 6.946, 12.142], [2.016, 10.614, 14.406], [13.066, 1.878, 0.941], [13.046, 13.484, 7.054], [9.067, 3.839, 8.804], [13.653, 12.972, 13.629], [3.961, 0.486, 0.625], [8.825, 7.165, 2.306], [8.016, 2.665, 12.194], [7.894, 14.245, 14.286], [6.215, 10.043, 14.375], [9.301, 7.43, 12.899], [4.882, 13.681, 14.095], [1.4, 15.073, 5.353], [1.722, 7.889, 13.891], [0.507, 5.917, 3.382], [13.309, 8.786, 12.367], [0.706, 1.377, 9.513], [6.929, 10.279, 10.493], [14.506, 6.169, 6.109], [2.622, 3.193, 4.686], [9.523, 13.397, 2.565], [5.083, 7.698, 7.891], [1.592, 9.387, 6.495], [9.567, 12.905, 5.464], [2.516, 5.219, 1.06], [4.246, 2.873, 11.726], [12.496, 5.944, 9.298], [1.955, 13.645, 1.318], [14.463, 4.928, 13.781], [2.695, 9.638, 10.496], [11.141, 1.245, 4.383], [5.118, 13.327, 5.613], [9.997, 11.205, 12.868], [4.196, 7.209, 4.308], [3.966, 10.746, 2.664], [6.419, 4.05, 5.625], [8.935, 0.416, 5.966], [4.154, 1.174, 7.742], [5.434, 14.541, 11.166], [8.357, 3.155, 3.007], [1.649, 12.986, 8.745], [0.123, 9.002, 2.61], [10.811, 14.823, 14.334], [14.847, 11.579, 1.28], [11.577, 9.328, 0.88], [9.117, 7.963, 8.157], [12.28, 2.415, 11.722], [1.288, 5.224, 10.906], [10.534, 4.719, 15.021], [10.571, 5.376, 5.43], [9.755, 11.791, 8.331], [13.22, 9.402, 8.227], [5.741, 0.392, 3.871], [13.425, 13.517, 2.866], [9.431, 14.527, 10.434], [14.156, 3.46, 6.292], [0.813, 1.417, 13.346], [0.831, 11.993, 12.356], [7.307, 9.821, 4.909], [7.293, 2.346, 14.89], [11.316, 10.126, 4.987], [6.582, 5.071, 14.932], [5.179, 11.06, 7.616], [6.719, 0.64, 8.713], [0.275, 2.11, 2.365], [4.851, 4.973, 8.581]]}}, "run_times": ["melt and quench on a learned NEP in LAMMPS, and an anneal on PET-MAD-S 1.6, 6 runs (100 atoms): 1,146 to 1,201 s each on 4 vCPUs (AMD EPYC).", "r²SCAN+rVV10 relaxation in VASP, 6 runs (100 atoms): 626 to 2,996 s each on 16 vCPUs (AMD EPYC, Intel Xeon).", "r²SCAN response to a field in VASP (100 atoms): 3,762 s on 16 vCPUs (AMD EPYC).", "r²SCAN+rVV10 force constants in VASP (100 atoms): 746 s on 16 vCPUs (AMD EPYC).", "r²SCAN+rVV10 elastic constants in VASP, 6 runs (100 atoms): 832 to 1,535 s each on 16 vCPUs (AMD EPYC, Intel Xeon).", "HSE06 levels in VASP, 4 runs (100 atoms): 236 to 1,531 s each on 16 vCPUs (AMD EPYC).", "r²SCAN optical spectrum in VASP, 4 runs (100 atoms): 594 to 1,474 s each on 16 vCPUs (AMD EPYC).", "r²SCAN response to a field in VASP, with no result, 3 runs: 86 to 199 s each on 16 vCPUs (AMD EPYC, Intel Xeon)."]}